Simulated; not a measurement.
{"formula": "C9H14AgN3O5", "space_group": "P-1", "property": "electric field gradients and quadrupole couplings", "method": {"name": "r²SCAN+rVV10", "program": "dft", "known_error": "In our tests on 74 crystals, 83 quadrupole couplings of various elements lay typically 10% from the measured ones, and within 25% four times in five, though small ones can be far off."}, "notes": ["The gradients are for atoms at rest. Vzz is the tensor's principal value of largest size. A coupling is the size of eQVzz/h, for the isotope's tabulated quadrupole moment Q (Stone, IAEA, INDC(NDS)-0833, 2021). A site's number counts its element's sites in the structure's order.", "Our tests had no ²H, and no ¹⁴N in a molecule. Where water or a CH₃, NH₃ or NH₄ group turns, a measured coupling is an average, and can be far smaller.", "The remaining notes are on the crystal's structure and ground state.", "r²SCAN+rVV10 puts Cu's and Ag's filled d levels too high, so such a compound's gap is typically 0.6 to 1.1 eV too narrow, and can close."], "caution": "Some of these results are doubtful; see the notes after them.", "values": {"sites": {"Ag": {"Vzz_1e21_V_per_m2": -23.9, "asymmetry": 0.32}, "C1": {"Vzz_1e21_V_per_m2": 3.55, "asymmetry": 0.29}, "C2": {"Vzz_1e21_V_per_m2": -3.06, "asymmetry": 0.72}, "C3": {"Vzz_1e21_V_per_m2": 3.04, "asymmetry": 0.05}, "C4": {"Vzz_1e21_V_per_m2": 2.78, "asymmetry": 0.34}, "C5": {"Vzz_1e21_V_per_m2": 3.46, "asymmetry": 0.21}, "C6": {"Vzz_1e21_V_per_m2": 3.75, "asymmetry": 0.03}, "C7": {"Vzz_1e21_V_per_m2": 2.62, "asymmetry": 0.23}, "C8": {"Vzz_1e21_V_per_m2": 2.79, "asymmetry": 0.28}, "C9": {"Vzz_1e21_V_per_m2": 3.71, "asymmetry": 0.21}, "O1": {"Vzz_1e21_V_per_m2": -22.0, "asymmetry": 0.68, "isotope": "17O", "quadrupole_coupling_size_MHz": 13.6, "highest_NQR_line_MHz": 3.8}, "O2": {"Vzz_1e21_V_per_m2": -22.2, "asymmetry": 0.66, "isotope": "17O", "quadrupole_coupling_size_MHz": 13.7, "highest_NQR_line_MHz": 3.83}, "O3": {"Vzz_1e21_V_per_m2": -12.4, "asymmetry": 0.88, "isotope": "17O", "quadrupole_coupling_size_MHz": 7.68, "highest_NQR_line_MHz": 2.07}, "O4": {"Vzz_1e21_V_per_m2": -13.7, "asymmetry": 0.5, "isotope": "17O", "quadrupole_coupling_size_MHz": 8.47, "highest_NQR_line_MHz": 2.43}, "O5": {"Vzz_1e21_V_per_m2": -13.1, "asymmetry": 0.48, "isotope": "17O", "quadrupole_coupling_size_MHz": 8.11, "highest_NQR_line_MHz": 2.33}, "N1": {"Vzz_1e21_V_per_m2": -2.38, "asymmetry": 0.4, "Vzz_axis": "at 60° to its shortest bond (to O)", "isotope": "14N", "quadrupole_coupling_size_MHz": 1.18, "highest_NQR_line_MHz": 0.999}, "N2": {"Vzz_1e21_V_per_m2": -5.37, "asymmetry": 0.56, "Vzz_axis": "at 64° to the line to its nearest atom, an H", "isotope": "14N", "quadrupole_coupling_size_MHz": 2.65, "highest_NQR_line_MHz": 2.36}, "N3": {"Vzz_1e21_V_per_m2": -5.65, "asymmetry": 0.51, "Vzz_axis": "at 62° to the line to its nearest atom, an H", "isotope": "14N", "quadrupole_coupling_size_MHz": 2.79, "highest_NQR_line_MHz": 2.45}, "H1": {"Vzz_1e21_V_per_m2": 2.76, "asymmetry": 0.03, "isotope": "2H", "quadrupole_coupling_size_MHz": 0.191, "highest_NQR_line_MHz": 0.145}, "H2": {"Vzz_1e21_V_per_m2": 2.7, "asymmetry": 0.06, "isotope": "2H", "quadrupole_coupling_size_MHz": 0.186, "highest_NQR_line_MHz": 0.143}, "H3": {"Vzz_1e21_V_per_m2": 2.95, "asymmetry": 0.11, "isotope": "2H", "quadrupole_coupling_size_MHz": 0.204, "highest_NQR_line_MHz": 0.159}, "H4": {"Vzz_1e21_V_per_m2": 2.81, "asymmetry": 0.05, "isotope": "2H", "quadrupole_coupling_size_MHz": 0.194, "highest_NQR_line_MHz": 0.148}, "H5": {"Vzz_1e21_V_per_m2": 2.65, "asymmetry": 0.06, "isotope": "2H", "quadrupole_coupling_size_MHz": 0.183, "highest_NQR_line_MHz": 0.14}, "H6": {"Vzz_1e21_V_per_m2": 3.1, "asymmetry": 0.1, "isotope": "2H", "quadrupole_coupling_size_MHz": 0.214, "highest_NQR_line_MHz": 0.166}, "H7": {"Vzz_1e21_V_per_m2": 3.5, "asymmetry": 0.12, "isotope": "2H", "quadrupole_coupling_size_MHz": 0.242, "highest_NQR_line_MHz": 0.189}, "H8": {"Vzz_1e21_V_per_m2": 2.9, "asymmetry": 0.02, "isotope": "2H", "quadrupole_coupling_size_MHz": 0.2, "highest_NQR_line_MHz": 0.152}, "H9": {"Vzz_1e21_V_per_m2": 3.41, "asymmetry": 0.12, "isotope": "2H", "quadrupole_coupling_size_MHz": 0.235, "highest_NQR_line_MHz": 0.183}, "H10": {"Vzz_1e21_V_per_m2": 2.87, "asymmetry": 0.03, "isotope": "2H", "quadrupole_coupling_size_MHz": 0.198, "highest_NQR_line_MHz": 0.15}, "H11": {"Vzz_1e21_V_per_m2": 3.31, "asymmetry": 0.09, "isotope": "2H", "quadrupole_coupling_size_MHz": 0.229, "highest_NQR_line_MHz": 0.176}, "H12": {"Vzz_1e21_V_per_m2": 3.18, "asymmetry": 0.1, "isotope": "2H", "quadrupole_coupling_size_MHz": 0.22, "highest_NQR_line_MHz": 0.171}, "H13": {"Vzz_1e21_V_per_m2": 2.64, "asymmetry": 0.06, "isotope": "2H", "quadrupole_coupling_size_MHz": 0.182, "highest_NQR_line_MHz": 0.139}, "H14": {"Vzz_1e21_V_per_m2": 2.7, "asymmetry": 0.05, "isotope": "2H", "quadrupole_coupling_size_MHz": 0.187, "highest_NQR_line_MHz": 0.143}}}, "structure": {"cell": {"a": 7.111, "b": 9.043, "c": 9.899, "alpha": 70.93, "beta": 73.24, "gamma": 81.5}, "sites": [["Ag", "2i", 0.0912, 0.3609, 0.4147], ["C", "2i", 0.1267, 0.9807, 0.2065], ["C", "2i", 0.1656, 0.8886, 0.1121], ["C", "2i", 0.1923, 0.1314, 0.1488], ["C", "2i", 0.2535, 0.6155, 0.7237], ["C", "2i", 0.2642, 0.9422, 0.9642], ["C", "2i", 0.2911, 0.1882, 1.0003], ["C", "2i", 0.3265, 0.0942, 0.9073], ["C", "2i", 0.4599, 0.6531, 0.7138], ["C", "2i", 0.4375, 0.1522, 0.7475], ["O", "2i", -0.0338, 0.6977, 0.2854], ["O", "2i", 0.1772, 0.635, 0.1025], ["O", "2i", 0.222, 0.0414, 0.4988], ["O", "2i", 0.4467, 0.0655, 0.6681], ["O", "2i", 0.4847, 0.7188, 0.2968], ["N", "2i", 0.0994, 0.7297, 0.1702], ["N", "2i", 0.1846, 0.7019, 0.5904], ["N", "2i", 0.3875, 0.4001, 0.401], ["H", "2i", 0.0508, 0.9353, 0.3221], ["H", "2i", 0.1499, 0.6436, 0.8189], ["H", "2i", 0.1702, 0.8199, 0.5786], ["H", "2i", 0.1689, 0.2036, 0.2217], ["H", "2i", 0.2495, 0.4901, 0.7418], ["H", "2i", 0.2891, 0.6932, 0.4967], ["H", "2i", 0.2859, 0.057, 0.5681], ["H", "2i", 0.2922, 0.8681, 0.8933], ["H", "2i", 0.3341, 0.0068, 0.4287], ["H", "2i", 0.3446, 0.3051, 0.9551], ["H", "2i", 0.4122, 0.3431, 0.5025], ["H", "2i", 0.4035, 0.5164, 0.3795], ["H", "2i", 0.4691, 0.7791, 0.69], ["H", "2i", 0.4941, 0.5942, 0.8202]], "relaxed_in": "r²SCAN+rVV10", "starting_structure": "a measured one from the Crystallography Open Database"}, "ground_state": {"method": "r²SCAN+rVV10", "program": "dft", "energy_above_hull_meV_per_atom": 269, "magnetic_order": "none"}, "notes_on_the_results": {"notes": ["By Löwdin's projections, N1's p orbital along the axis of Vzz holds 1.13 electrons, and the two across it 1.06 each on average; N2's p orbital along the axis of Vzz holds 1.65 electrons, and the two across it 1.29 each on average; N3's p orbital along the axis of Vzz holds 1.66 electrons, and the two across it 1.29 each on average. These counts move charge from anions to cations, so they compare only between sites with like neighbours, and to about 0.03 electron. In our tests such counts followed large changes of a gradient, but not always those of about 10%.", "Where the asymmetry is near 1, Vzz's sign and axis say little.", "The remaining notes are on the crystal's structure and ground state.", "Its volume ends 7% smaller and its cell's b ends 7% shorter than in the measured structure from which it began. The calculation leaves out thermal and zero-point expansion."]}, "run_times": {"this_property": ["r²SCAN+rVV10 single point with electric field gradients (64 atoms, 72 k-points): 31 s on 16 vCPUs (AMD EPYC).", "r²SCAN+rVV10 single point (64 atoms, 72 k-points): 56 s on 16 vCPUs (AMD EPYC).", "Together these used 23 vCPU-minutes."]}}